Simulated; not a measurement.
{"formula": "NdNiGe3", "space_group": "Cmmm", "property": "orbital make-up of the electronic states", "method": {"name": "r²SCAN, with Löwdin's projections of the states", "program": "our DFT code", "known_error": "In our tests on 61 crystals, our DFT code and VASP agreed within 0.05 eV on a centre and 1 point on a share nine times in ten, but another choice of orbitals often changes a share by 10 to 60% of itself, and typically moves a centre by 0.1 eV, or by 0.3 for an early metal's d and 0.7 for a metal's p."}, "notes": ["Our DFT code projects the states on free atoms' orbitals, made orthogonal by Löwdin's method, and our own script averages over energy, so counts and shares are approximate.", "A shell's centre is the mean energy of the middle 80% of its filled states, over all its element's atoms, and its marks are the means around their 10% and 90% points. Its count includes its share of the bonds, so a formally empty shell has one too.", "Energies are from the Fermi level, and states are counted down to −12 eV, or −17 for Nd 5d, Ge 4s and Ge 4p. A shell may have gaps between its marks, so its centre is a mean and needn't be a level. Weight in a distant band can pull a mark far out, and the centre too.", "Densities of states are of both spins, and are converged to about 5%, except beside narrow peaks and in dips. Those at the Fermi level are averaged over about 0.1 eV, so beside a steep edge they take in its tail.", "The rest of the states lies in shells that aren't named, such as most elements' outer s, or in no orbital, as between the atoms. Most metals' empty p shells aren't projected on, so their neighbours' counts and shares take in part of that weight.", "The d shell of Nd is wide enough to take in part of the neighbours' states, so its weight in the filled states and at the Fermi level can be too high.", "The remaining notes are on the crystal's structure and ground state.", "Nd is calculated as trivalent, with its 4f electrons held in the core, so their moment and levels are left out. Its PAW file is pslibrary's, regenerated with an added f projector that was set by agreement with VASP."], "caution": "The crystal's structure or ground state is in some doubt; see the notes after the results.", "values": {"filled_shells": {"Nd 5d": {"electrons_per_atom": 2.3, "centre_eV": -2.72, "lower_mark_eV": -8.4, "upper_mark_eV": -0.5}, "Ni 3d": {"electrons_per_atom": 8.9, "centre_eV": -2.36, "lower_mark_eV": -3.7, "upper_mark_eV": -1.1}, "Ge 4s": {"electrons_per_atom": 1.4, "centre_eV": -8.94, "lower_mark_eV": -11.3, "upper_mark_eV": -4.6}, "Ge 4p": {"electrons_per_atom": 2.7, "centre_eV": -3.42, "lower_mark_eV": -7.9, "upper_mark_eV": -1.0}}, "states_at_the_fermi_level_per_eV_per_atom": 0.26, "mean_states_per_eV_per_atom_in_ranges_from_the_fermi_level": {"−1.5 to 0 eV": 0.53, "−0.3 to 0 eV": 0.28, "0 to 0.3 eV": 0.24, "0 to 1.5 eV": 0.28}, "shares_at_the_fermi_level_percent": {"Ge 4p": 35, "Nd 5d": 32, "Ni 3d": 25, "Ge 4s": 4, "the rest": 3}, "states_at_the_fermi_level_per_eV_per_atom_of_its_element": {"Nd 5d": 0.42, "Ni 3d": 0.33, "Ge 4s": 0.019, "Ge 4p": 0.15}}, "structure": {"cell": {"a": 4.131, "b": 21.706, "c": 4.167}, "sites": [["Nd", "4i", 0, 0.1682, 0], ["Ni", "4j", 0, 0.3917, 0.5], ["Ge", "4i", 0, 0.4433, 0], ["Ge", "4j", 0, 0.0567, 0.5], ["Ge", "4j", 0, 0.2842, 0.5]], "relaxed_in": "r²SCAN", "starting_structure": "a calculated one from the Materials Project"}, "ground_state": {"method": "r²SCAN", "program": "our DFT code", "energy_above_hull_meV_per_atom": 2, "magnetic_order_without_4f_moments": "none"}, "notes_on_the_results": {"notes": ["Within 1.5 eV of the Fermi level the density of states, per eV and atom and averaged over about 0.1 eV, is highest (0.92) at the lower end of that range. Within 1.5 eV of the Fermi level it is lowest (0.22) at +0.40 eV.", "The remaining notes are on the crystal's structure and ground state.", "Learned potentials relaxed some other structures of this formula and put them higher, and DFT didn't calculate them, so one may still be lower."]}, "run_times": {"this_property": ["Our DFT code, r²SCAN single point with density of states (10 atoms, 9×9×9 k-mesh, 16×16×16 k-mesh for the density of states): 62 s on 16 vCPUs (AMD EPYC)."]}}